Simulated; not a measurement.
{"formula": "LiNbAs2O6", "space_group": "C2", "property": "relaxed structure and formation energy", "method": {"name": "r²SCAN", "program": "dft", "known_error": "On oxides and halides in our tests, it missed measured formation enthalpies by 0.07 eV per atom and volumes by 1% on average. Its competing phases and elements may have used any of our builds. Put on one zero, their energies agreed within 0.13 meV per atom in nine of ten, but about one magnetic run in fifty ended in another state."}, "notes": ["A learned potential took the relaxation's first steps, and DFT finished it. No distortion of lower symmetry was looked for, except any that an order of spins or orbitals brings, so the crystal may be unstable against one.", "The hull is built from a list of measured and predicted phases of these elements, in the same method. Most of those were relaxed by a learned potential and then loosely by DFT, which in a few left the potential's cell as it was.", "In our tests the cohesive energies of 22 transition metals missed by 0.4 eV per atom on average, and a compound carries its elements' errors in proportion.", "A label such as O1 counts that element's sites, in the structure's order.", "The formation energy is relative to bcc Li, bcc Nb, black As (not its usual form) and O₂ molecules.", "Our list of phases has no other structure of this formula, so none was compared.", "In a wide-gap oxide of Ti, V, Nb, Ta, Mo or W, the gap in r²SCAN is typically 0 to 15% below the measured edge of absorption, by our tests."], "values": {"formation_energy_eV_per_atom": -1.966, "energy_above_hull_meV_per_atom": 67, "cohesive_energy_eV_per_atom": 5.05, "band_gap_eV": 3.6, "gap_is_direct": false, "least_direct_gap_eV": 3.66, "density_g_per_cm3": 4.17, "volume_Å3_per_atom": 13.78, "magnetic_order": "none", "dimensions_of_bonding": 3, "is_polar": true, "nearest_neighbours_Å": {"As–O": 1.77, "Nb–O": 1.9, "Li–O": 1.99}, "neighbours": {"Li": "4 O (2 at 1.99 and 2 at 2.11 Å) [LiO₄ tetrahedron, angles 98 to 125°]", "Nb": "6 O (2 at 1.90, 2 at 1.96 and 2 at 2.20 Å) [NbO₆ octahedron, uneven bonds, angles 73 to 105°]", "As": "3 O (1 at 1.77, 1 at 1.83 and 1 at 1.84 Å) [AsO₃ trigonal pyramid]", "O1": "1 As at 1.77 Å, 1 Li at 1.99 Å and 1 Nb at 2.20 Å", "O2": "1 As at 1.84 Å and 1 Nb at 1.90 Å (As–O–Nb 124°)", "O3": "1 As at 1.83 Å, 1 Nb at 1.96 Å and 1 Li at 2.11 Å"}, "shortest_distances_of_other_pairs_Å": {"Li–Nb": 3.69}, "lowest_mixture_of_other_formulas": [{"formula": "LiNb3O8", "space_group": "P2_1/c", "share_of_atoms": 0.4, "formation_energy_eV_per_atom": -2.864, "structure_is_from": "the Materials Project"}, {"formula": "As2O3", "space_group": "P2_1/c", "share_of_atoms": 0.333, "formation_energy_eV_per_atom": -1.265, "structure_is_from": "the Materials Project"}, {"formula": "LiAsO2", "space_group": "P2_1", "share_of_atoms": 0.267, "formation_energy_eV_per_atom": -1.744, "structure_is_from": "our own calculations"}], "energy_above_that_mixture_meV_per_atom": 67}, "structure": {"cell": {"a": 9.29, "b": 6.268, "c": 6.02, "beta": 128.16}, "sites": [["Li", "2a", 0, 0, 0], ["Nb", "2b", 0, 0.4198, 0.5], ["As", "4c", 0.2475, 0.0633, 0.6886], ["O", "4c", 0.0645, 0.1479, 0.344], ["O", "4c", 0.0649, 0.6095, 0.3295], ["O", "4c", 0.2481, 0.8336, 0.1912]], "relaxed_in": "r²SCAN", "before_relaxation": {"source": "a calculated one from the Alexandria database", "space_group": "C2", "cell": {"a": 9.356, "b": 6.516, "c": 6.085, "beta": 127.78}, "sites": [["Li", "2a", 0, 0, 0], ["Nb", "2b", 0, 0.4187, 0.5], ["As", "4c", 0.2444, 0.0679, 0.6881], ["O", "4c", 0.0634, 0.1498, 0.3418], ["O", "4c", 0.0638, 0.6049, 0.3284], ["O", "4c", 0.2475, 0.8341, 0.1925]]}}, "notes_on_the_results": {"notes": ["Through its 4 O, Li shares corners with 4 Nb and 4 As. Through its 6 O, Nb shares edges with 2 As, and corners with 4 Li and 2 As. Through its 3 O, As shares an edge with 1 Nb, and corners with 2 Li and 1 Nb.", "No moments survive from a start with parallel spins.", "The band gap is indirect, from a point near k = (0.42, 0, −0.63) to the zone-boundary point k = (0.5, 0.5, 0). The least direct gap lies at the zone-boundary point k = (0.5, 0.5, 0). Here k is in the reciprocal axes of the conventional cell."]}, "run_times": {"relaxation_and_ground_state": ["The learned potential PET-MAD, first guess at the structure, which DFT may not use (10 atoms): 12 s on 4 vCPUs (Intel Xeon).", "r²SCAN single point, 2 runs (10 atoms): 16 s (4×4×4 k-mesh, spin-polarised) and 22 s (294 k-points) on 4 vCPUs (Intel Xeon).", "r²SCAN relaxation (10 atoms, 4×4×4 k-mesh, 7 steps): 26 s on 4 vCPUs (Intel Xeon).", "r²SCAN single point with band energies, 3 runs (10 atoms, 4×4×4 k-mesh): from 11 s (bands at 15 k-points) to 38 s (bands at 146 k-points) on 4 vCPUs (Intel Xeon), summing to 72 s.", "Together these used 9.9 vCPU-minutes."]}}